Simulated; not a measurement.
{"formula": "FeNiIr2", "space_group": "C2/m", "property": "altermagnetism and spin splitting", "method": {"name": "r²SCAN", "program": "dft", "known_error": "Its classing of a given order agreed with a second analysis for all 137 antiferromagnets in our tests, so it is as sure as the calculated order and structure."}, "notes": ["The values leave out spin–orbit coupling.", "The remaining notes are on the crystal's structure and ground state.", "r²SCAN puts the magnetic metals Cr, Fe and Co too low in energy beside many of their compounds, so one that has been made can seem unstable, most of all where that element is among its competing phases.", "r²SCAN can give a metal moments that are too large, or that the real one lacks, and can choose the wrong order."], "structure": {"cell": {"a": 8.502, "b": 2.676, "c": 4.646, "beta": 100.43}, "sites": [["Fe", "2a", 0, 0, 0], ["Ni", "2d", 0, 0.5, 0.5], ["Ir", "4i", 0.2517, 0, 0.7488]], "relaxed_in": "r²SCAN", "starting_structure": "a calculated one from the Alexandria database"}, "values": {"is_altermagnet": false, "largest_spin_moment_within_a_sphere_μB": 3.14}, "ground_state": {"method": "r²SCAN", "program": "dft", "energy_above_hull_meV_per_atom": 40, "magnetic_order": "antiferromagnetic"}, "notes_on_the_results": {"notes": ["In the calculated order, spins are parallel out to 2.68 Å, and opposed in all of the Fe–Fe pairs at 4.46 Å and in all of the Ni–Ni pairs at 4.46 Å. The real crystal's pattern can be another.", "It isn't an altermagnet, since a translation takes one spin's atoms to the other's, which makes the two spins' bands the same at every k-point. None of the orders that were searched is one."]}}